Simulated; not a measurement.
{"material": "amorphous Hf₉₃La₇ oxide", "nominal_atomic_percent": {"Hf": 31.37, "La": 2.36, "O": 66.27}, "how_its_cells_were_made": "The learned potential PET-MAD-S 1.6 cooled 6 melts of about 100 atoms (starting temperature 4400 to 4500 K) at 96 to 99 K/ps, with its pressure corrected to DFT's, to 45% of their starting temperature, and then to 300 K in a few ps. VASP, in r²SCAN+rVV10 without spin, then relaxed each glass's atoms and volume at 0 K. Springs kept the hot anions from pairing. So fast a quench leaves more disorder than a real glass has, and the composition may really crystallise or unmix.", "cell": "Number 5 of 6. One cell's values scatter about the glass's.", "atoms_in_the_cell": {"Hf": 32, "La": 2, "O": 67}, "structure": {"method": "A learned potential's quench, last relaxed in r²SCAN+rVV10 by our DFT code.", "cubic_cell_side_angstrom": 10.844, "positions_angstrom": {"Hf": [[10.03, 6.84, 5.03], [2.25, 0.25, 2.93], [0.27, 4.23, 7.89], [7.34, 4.44, 3.38], [8.35, 4.7, 0.17], [5.93, 2.1, 9.38], [4.67, 5.76, 1.86], [6.61, 10.39, 4.1], [3.35, 3.6, 7.97], [7.91, 1.68, 1.32], [9.31, 1.76, 8.98], [5.22, 10.34, 1.2], [6.72, 1.92, 6.42], [5.17, 9.5, 7.56], [5.58, 5.89, 9.27], [8.41, 9.43, 6.55], [0.78, 1.9, 5.59], [4.58, 2.39, 3.79], [4.28, 8.22, 4.52], [1.39, 9.37, 5.83], [2.11, 0.22, 8.71], [7.94, 9.61, 9.67], [10.56, 4.34, 2.6], [1.53, 7.79, 2.47], [8.72, 6.32, 7.96], [2.81, 7.06, 7.38], [9.97, 9.88, 3.5], [1.12, 5.42, 10.83], [3.56, 8.33, 10.28], [5.57, 5.08, 5.99], [0.28, 8.18, 9.53], [0.05, 0.19, 0.49]], "La": [[3.12, 2.86, 0.53], [2.31, 4.96, 4.72]], "O": [[3.44, 8.92, 6.36], [1.28, 8.71, 7.78], [0.57, 0.16, 4.42], [8.45, 7.33, 6.15], [6.74, 5.25, 1.54], [8.91, 10.7, 8.1], [5.82, 0.51, 7.85], [6.11, 9.29, 10.6], [1.9, 3.04, 6.71], [8.76, 3.48, 2.06], [3.77, 9.92, 9.03], [4.91, 3.99, 9.81], [3.44, 9.26, 1.21], [7.24, 3.05, 10.74], [10.02, 5.5, 0.9], [9.32, 8.19, 8.46], [3.47, 6.95, 3.03], [1.69, 0.33, 6.75], [7.61, 6.12, 9.81], [10.51, 7.96, 3.35], [1.01, 7.43, 0.61], [8.2, 9.23, 4.17], [9.11, 5.44, 3.85], [1.88, 5.34, 7.12], [4.66, 7.66, 8.49], [4.07, 6.54, 5.66], [4.2, 3.76, 5.3], [6.8, 5.68, 7.51], [7.01, 8.84, 7.99], [4.26, 5.4, 7.77], [2.29, 7.03, 9.4], [6.52, 2.61, 2.88], [10.04, 5.43, 6.64], [1.78, 4.05, 9.38], [1.3, 7.25, 5.51], [4.91, 6.85, 0.11], [7.61, 2.42, 8.12], [10.33, 2.42, 7.14], [6.99, 3.67, 5.33], [5.08, 1.2, 0.12], [10.24, 9.14, 5.68], [5.46, 1.04, 5.01], [9.47, 0.44, 2.17], [10.72, 6.15, 9.13], [2.98, 5.37, 0.76], [7.63, 0.68, 10.19], [1.65, 1.15, 1.29], [5.32, 9.18, 3.09], [0.96, 5.89, 3.07], [9.67, 1.82, 0.17], [5.89, 5.74, 4.01], [0.34, 3.4, 4.3], [6.9, 0.09, 2.16], [1.0, 3.76, 1.22], [9.52, 3.95, 9.24], [0.4, 0.99, 9.38], [5.23, 2.97, 7.44], [3.27, 1.83, 9.03], [4.1, 3.93, 2.54], [5.88, 9.13, 5.62], [7.9, 0.4, 5.65], [2.54, 1.81, 4.23], [0.76, 9.76, 2.11], [4.12, 0.86, 2.5], [9.73, 9.41, 10.67], [2.53, 9.24, 3.98], [1.51, 9.72, 10.21]]}}, "density": {"method": "The volume that VASP's r²SCAN+rVV10 gave after the learned potential's quench.", "known_error": "It was 4% from the measured density (root mean square) in 45 oxide glasses and dense films.", "g_per_cm3": 9.19}, "thermal_conductivity": {"method": "Calculated by the harmonic theory of Allen and Feldman, in r²SCAN+rVV10 without spin, by our plane-wave PAW DFT code. That relaxed the cell's atoms again at its volume, to 0.003 eV/Å, and found its force constants by perturbation theory, at 500 eV and Γ. They were interpolated to 4×4×4 wavevectors, with the long-ranged forces of the Born charges. A mode's diffusivity sums its couplings to the others by the heat flux, and we gave that sum's delta function a Gaussian's standard deviation of 1.1 meV, which is four spacings of the lower half of the modes. The modes have Bose–Einstein statistics, and the structure is frozen at every temperature. Anharmonicity, the long free paths of sound waves, any electrons' heat and a film's interfaces are left out.", "known_error": "It usually reads low, and it failed its check on films. For about 55 bulk oxide glasses at room temperature, it gave a median 0.8 of the measured value, and 0.65 to 1.1 for eight in ten. About a quarter of those were measured as diffusivities, which we multiplied by our own heat capacities. For 19 oxide and nitride films the median was 0.8 too, but that range was 0.5 to 1.6, and it predicted the changes between one laboratory's films no better than assuming none. In–Zn and In–Ga–Zn oxides read 0.45 to 0.75, and no oxide of Hf or Zr could be checked. Other temperatures are nearly unchecked, and the cold values can be much lower still, as Si₃N₄'s was at 100 K.", "at_300_k_w_per_m_k": 0.848, "along_x_y_and_z_at_300_k_w_per_m_k": [0.824, 0.82, 0.899], "by_temperature_w_per_m_k": {"100 K": 0.42, "150 K": 0.577, "200 K": 0.697, "250 K": 0.784, "300 K": 0.848, "400 K": 0.927, "500 K": 0.971, "600 K": 0.997}}, "dielectric_response": {"method": "Perturbation theory in r²SCAN+rVV10 by our DFT code, on a shifted 2×2×2 mesh, with the ions' part from the harmonic modes at Γ. One soft mode can dominate that part in a cell.", "known_error": "These weren't themselves checked against measurements. In 356 oxide cells both constants were a median 2% above those of a method in VASP, whose static constant erred by about 25% against measured oxides. That one was 1.6 to 1.8 times too high for five of nine films with much La or Zr, and only 0.4 to 0.6 of the four highest measured constants, those of Nb₂O₅, SrTa₂O₆, LaLuO₃ and a bismuth borate.", "electronic_dielectric_constant": 4.35, "static_dielectric_constant": 21.2, "mean_born_charges_e": {"Hf": 5.0, "La": 4.18, "O": -2.51}}, "run_times": ["r²SCAN+rVV10 relaxation, perturbation theory with a field and Allen–Feldman sums in our DFT code (101 atoms): 912 s on 16 vCPUs (AMD EPYC)."]}